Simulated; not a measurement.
{"material": "amorphous Ge₁₈Se₈₂", "nominal_atomic_percent": {"Ge": 18.0, "Se": 82.0}, "how_its_cells_were_made": "A learned potential (a NEP) cooled 6 melts of about 100 atoms (starting temperature 1200 K) at 0.7 K/ps, under 0.3 GPa, and another, PET-MAD, annealed them. VASP, in r²SCAN+rVV10 without spin, then relaxed each glass's atoms and volume at 0 K. The melts were cooled under a load, which was chosen to bring six trial glasses near their measured densities. So fast a quench leaves more disorder than a real glass has, and the composition may really crystallise or unmix.", "cell": "Number 3 of 6. One cell's values scatter about the glass's.", "atoms_in_the_cell": {"Ge": 18, "Se": 82}, "structure": {"method": "A learned potential's quench, last relaxed in r²SCAN+rVV10 by our DFT code.", "cubic_cell_side_angstrom": 14.592, "positions_angstrom": {"Ge": [[11.48, 10.8, 1.38], [1.79, 1.69, 4.86], [7.29, 8.73, 8.92], [5.92, 8.38, 1.73], [0.36, 6.57, 1.71], [6.78, 1.13, 5.2], [5.44, 2.23, 13.81], [12.71, 5.08, 4.06], [4.55, 1.79, 2.5], [4.24, 7.67, 8.17], [0.91, 7.94, 7.32], [1.02, 6.3, 13.37], [11.29, 13.03, 13.03], [12.85, 8.28, 5.82], [5.29, 1.66, 8.65], [7.71, 3.03, 10.73], [0.14, 13.23, 4.83], [9.17, 3.06, 5.03]], "Se": [[13.74, 8.16, 11.06], [6.34, 7.52, 7.12], [10.15, 9.95, 3.15], [0.75, 2.55, 6.85], [8.51, 0.5, 14.34], [12.39, 3.67, 5.98], [0.46, 5.31, 3.71], [2.36, 3.27, 8.38], [10.65, 7.29, 13.12], [4.29, 13.03, 9.98], [0.01, 12.22, 2.65], [6.03, 0.07, 3.22], [13.9, 0.49, 11.93], [2.58, 13.11, 13.2], [6.84, 3.5, 5.04], [14.54, 8.89, 2.16], [11.63, 10.18, 6.57], [0.88, 8.57, 12.64], [14.35, 11.93, 6.82], [9.56, 9.08, 6.58], [4.51, 6.78, 10.36], [7.1, 11.09, 8.44], [6.17, 3.94, 12.32], [5.95, 7.06, 14.32], [13.37, 2.63, 12.9], [13.3, 13.98, 13.94], [3.12, 1.39, 9.63], [1.47, 9.37, 9.12], [6.19, 8.3, 11.0], [12.33, 12.06, 11.11], [5.33, 4.02, 8.34], [3.7, 8.58, 2.57], [10.03, 3.04, 11.38], [10.18, 14.02, 9.1], [13.11, 9.41, 0.35], [3.57, 9.94, 8.19], [6.36, 12.0, 10.47], [11.55, 7.15, 4.18], [13.95, 13.78, 8.23], [7.43, 7.46, 3.32], [4.3, 9.9, 13.21], [14.57, 1.76, 3.33], [11.78, 9.05, 12.01], [9.66, 0.07, 12.3], [13.22, 0.49, 4.78], [5.11, 11.69, 4.29], [10.42, 5.05, 10.21], [9.12, 0.7, 5.43], [7.58, 4.55, 8.91], [2.94, 11.15, 14.56], [2.39, 13.99, 5.02], [6.54, 10.71, 13.56], [6.3, 14.57, 13.78], [7.91, 5.79, 0.24], [3.59, 3.09, 4.27], [7.05, 0.9, 10.02], [13.84, 4.16, 11.26], [13.45, 6.83, 7.63], [13.61, 5.71, 14.52], [9.52, 3.91, 2.84], [0.47, 9.06, 5.27], [2.93, 0.71, 1.11], [3.05, 2.08, 13.78], [10.48, 11.8, 9.67], [6.66, 10.63, 1.28], [9.16, 12.09, 3.71], [8.99, 7.4, 1.54], [4.26, 9.56, 4.66], [10.24, 4.3, 6.72], [11.88, 14.58, 7.49], [5.88, 3.31, 1.29], [9.59, 8.17, 8.82], [2.5, 6.29, 0.64], [2.68, 6.38, 6.95], [5.29, 0.19, 6.78], [12.42, 12.88, 2.1], [9.16, 6.61, 11.45], [1.51, 4.84, 11.56], [9.97, 11.51, 14.3], [11.8, 3.87, 2.22], [7.38, 11.63, 5.11], [2.37, 12.18, 11.08]]}}, "density": {"method": "The volume that VASP's r²SCAN+rVV10 gave after the learned potential's quench.", "known_error": "It was about 4% under the measured density in 32 chalcogenide glasses and films.", "g_per_cm3": 4.16}, "thermal_conductivity": {"method": "Calculated by the harmonic theory of Allen and Feldman, in r²SCAN+rVV10 without spin, by our plane-wave PAW DFT code. That relaxed the cell's atoms again at its volume, to 0.003 eV/Å, and found its force constants by perturbation theory, at 300 eV and Γ. They were interpolated to 4×4×4 wavevectors, with the long-ranged forces of the Born charges. A mode's diffusivity sums its couplings to the others by the heat flux, and we gave that sum's delta function a Gaussian's standard deviation of 0.38 meV, which is four spacings of the lower half of the modes. The modes have Bose–Einstein statistics, and the structure is frozen at every temperature. Anharmonicity, the long free paths of sound waves, any electrons' heat and a film's interfaces are left out.", "known_error": "It usually reads low, and it failed its check on changes. For about 35 chalcogenide glasses and films at room temperature, it gave a median of about 0.75 of the measured value, and 0.6 to 1.15 for eight in ten. Most bulk selenides read about 0.7, as did Ge₂Sb₂Te₅, the best-measured film, while one laboratory's films and two Te-rich glasses mostly read high. It followed the changes among bulk Ge–Ga–Se glasses, but among like tellurides it did worse than assuming none. Other temperatures are unchecked, and many such glasses soften or crystallise below 600 K.", "at_300_k_w_per_m_k": 0.13, "along_x_y_and_z_at_300_k_w_per_m_k": [0.134, 0.124, 0.133], "by_temperature_w_per_m_k": {"100 K": 0.118, "150 K": 0.125, "200 K": 0.128, "250 K": 0.129, "300 K": 0.13, "400 K": 0.131, "500 K": 0.132, "600 K": 0.132}}, "dielectric_response": {"method": "Perturbation theory in r²SCAN+rVV10 by our DFT code, on one shifted k-point, with the ions' part from the harmonic modes at Γ. One soft mode can dominate that part in a cell.", "known_error": "These weren't checked against measurements, and defect levels in a quenched cell's gap can inflate them. In 99 chalcogenide cells the electronic constant was a median 6% above that of a method in VASP, and the static one 9%.", "electronic_dielectric_constant": 6.51, "static_dielectric_constant": 7.95, "mean_born_charges_e": {"Ge": 2.32, "Se": -0.51}}, "run_times": ["r²SCAN+rVV10 relaxation, perturbation theory with a field and Allen–Feldman sums in our DFT code (100 atoms): 1,144 s on 16 vCPUs (AMD EPYC)."]}